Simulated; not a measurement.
{"formula": "Cs3NaPt2(CN)8·3H2O", "space_group": "C2/c", "property": "electric field gradients and quadrupole couplings", "method": {"name": "r²SCAN+rVV10", "program": "dft", "known_error": "In our tests on 74 crystals, 83 quadrupole couplings of various elements lay typically 10% from the measured ones, and within 25% four times in five, though small ones can be far off."}, "notes": ["The gradients are for atoms at rest. Vzz is the tensor's principal value of largest size. A coupling is the size of eQVzz/h, for the isotope's tabulated quadrupole moment Q (Stone, IAEA, INDC(NDS)-0833, 2021). A site's number counts its element's sites in the structure's order.", "Spin–orbit coupling is left out, which can move the gradients at and beside Pt. In our tests it moved some heavy elements' by next to nothing, and Bi's in Bi₂Se₃ by over half.", "Our tests had no ²H, and no ¹⁴N in a molecule. Where water or a CH₃, NH₃ or NH₄ group turns, a measured coupling is an average, and can be far smaller.", "The remaining notes are on the crystal's structure and ground state.", "In our tests on compounds of Rh, Ir, Pd, Pt or Au with oxygen or a halogen, the gap in r²SCAN+rVV10 was typically 30 to 50% narrower than HSE06's, which may itself be too wide.", "With spin–orbit coupling a gap in r²SCAN+rVV10 is usually too narrow, so it needn't be nearer the real one than the gap without."], "caution": "Some of these results are doubtful; see the notes after them.", "values": {"sites": {"Cs1": {"Vzz_1e21_V_per_m2": -3.03, "asymmetry": 0.38, "isotope": "133Cs", "quadrupole_coupling_size_MHz": 0.251, "highest_NQR_line_MHz": 0.053}, "Cs2": {"Vzz_1e21_V_per_m2": -3.72, "asymmetry": 0.82, "isotope": "133Cs", "quadrupole_coupling_size_MHz": 0.309, "highest_NQR_line_MHz": 0.061}, "Na": {"Vzz_1e21_V_per_m2": -1.11, "asymmetry": 0.53, "Vzz_axis": "towards a neighbouring O", "isotope": "23Na", "quadrupole_coupling_size_MHz": 2.8, "highest_NQR_line_MHz": 1.46}, "Pt": {"Vzz_1e21_V_per_m2": null}, "C1": {"Vzz_1e21_V_per_m2": -5.45, "asymmetry": 0.05}, "C2": {"Vzz_1e21_V_per_m2": -5.4, "asymmetry": 0.09}, "C3": {"Vzz_1e21_V_per_m2": -5.58, "asymmetry": 0.09}, "C4": {"Vzz_1e21_V_per_m2": -5.49, "asymmetry": 0.04}, "O1": {"Vzz_1e21_V_per_m2": -16.2, "asymmetry": 0.78, "isotope": "17O", "quadrupole_coupling_size_MHz": 10.0, "highest_NQR_line_MHz": 2.74}, "O2": {"Vzz_1e21_V_per_m2": -14.5, "asymmetry": 0.79, "isotope": "17O", "quadrupole_coupling_size_MHz": 8.95, "highest_NQR_line_MHz": 2.45}, "N1": {"Vzz_1e21_V_per_m2": -7.11, "asymmetry": 0.01, "isotope": "14N", "quadrupole_coupling_size_MHz": 3.51, "highest_NQR_line_MHz": 2.65}, "N2": {"Vzz_1e21_V_per_m2": -7.77, "asymmetry": 0.05, "isotope": "14N", "quadrupole_coupling_size_MHz": 3.84, "highest_NQR_line_MHz": 2.92}, "N3": {"Vzz_1e21_V_per_m2": -7.62, "asymmetry": 0.03, "isotope": "14N", "quadrupole_coupling_size_MHz": 3.77, "highest_NQR_line_MHz": 2.85}, "N4": {"Vzz_1e21_V_per_m2": -7.38, "asymmetry": 0.07, "isotope": "14N", "quadrupole_coupling_size_MHz": 3.65, "highest_NQR_line_MHz": 2.8}, "H1": {"Vzz_1e21_V_per_m2": 4.28, "asymmetry": 0.13, "isotope": "2H", "quadrupole_coupling_size_MHz": 0.296, "highest_NQR_line_MHz": 0.231}, "H2": {"Vzz_1e21_V_per_m2": 3.57, "asymmetry": 0.13, "isotope": "2H", "quadrupole_coupling_size_MHz": 0.246, "highest_NQR_line_MHz": 0.193}, "H3": {"Vzz_1e21_V_per_m2": 4.06, "asymmetry": 0.12, "isotope": "2H", "quadrupole_coupling_size_MHz": 0.28, "highest_NQR_line_MHz": 0.219}}}, "structure": {"cell": {"a": 17.391, "b": 6.99, "c": 18.188, "beta": 118.66}, "sites": [["Cs", "4e", 0, 0.6728, 0.25], ["Cs", "8f", 0.1118, 0.2657, 0.4826], ["Na", "4c", 0.25, 0.25, 0], ["Pt", "8f", 0.2348, 0.0181, 0.7427], ["C", "8f", 0.1096, 0.0297, 0.6574], ["C", "8f", 0.1414, 0.4786, 0.1696], ["C", "8f", 0.1973, 0.0171, 0.8295], ["C", "8f", 0.2264, 0.4858, 0.3431], ["O", "4e", 0, 0.2459, 0.25], ["O", "8f", 0.1157, 0.261, 0.9983], ["N", "8f", 0.0354, 0.0484, 0.6107], ["N", "8f", 0.069, 0.4729, 0.1164], ["N", "8f", 0.1734, 0.017, 0.8794], ["N", "8f", 0.2019, 0.4913, 0.3924], ["H", "8f", 0.0504, 0.1628, 0.2697], ["H", "8f", 0.0634, 0.191, 0.959], ["H", "8f", 0.103, 0.3016, 0.0423]], "relaxed_in": "r²SCAN+rVV10", "starting_structure": "a measured one from the Crystallography Open Database"}, "ground_state": {"method": "r²SCAN+rVV10", "program": "dft", "energy_above_hull_meV_per_atom": 98, "magnetic_order": "none"}, "notes_on_the_results": {"notes": ["In 10²¹ V/m², Vzz comes out as +57.3 (asymmetry 0.03) at Pt. That isn't given as a value, since it's what is left of large parts that cancel, on which our codes have disagreed.", "Where the asymmetry is near 1, Vzz's sign and axis say little.", "The remaining notes are on the crystal's structure and ground state.", "Its volume ends 5% smaller than in the measured structure from which it began.", "The ground state's band edges weren't searched for again with spin–orbit coupling, so its gap with that may be too wide."]}, "run_times": {"this_property": ["r²SCAN+rVV10 single point with electric field gradients (62 atoms, 48 k-points): 36 s on 16 vCPUs (AMD EPYC)."]}}